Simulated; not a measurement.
{"formula": "Mn4TiS8", "space_group": "R-3m", "property": "relaxed structure and formation energy", "method": {"name": "r²SCAN", "program": "dft", "known_error": "On magnetic metals in our tests, it missed measured formation enthalpies by 0.08 eV per atom and volumes by 2% on average. Its competing phases and elements may have used any of our builds. Put on one zero, their energies agreed within 0.13 meV per atom in nine of ten, but about one magnetic run in fifty ended in another state."}, "notes": ["A learned potential took the relaxation's first steps, and DFT finished it. No distortion of lower symmetry was looked for, except any that an order of spins or orbitals brings, so the crystal may be unstable against one.", "The hull is built from a list of measured and predicted phases of these elements, in the same method. Most of those were relaxed by a learned potential and then loosely by DFT, which in a few left the potential's cell as it was.", "In our tests the cohesive energies of 22 transition metals missed by 0.4 eV per atom on average, and a compound carries its elements' errors in proportion.", "The states at the Fermi level are averaged over about 0.1 eV.", "A label such as Mn1 counts that element's sites, in the structure's order.", "The formation energy is relative to antiferromagnetic δ-Mn (lower in r²SCAN than its usual form), ω-Ti (lower in r²SCAN than its usual form) and orthorhombic S₈.", "Our list of phases has no other structure of this formula, so none was compared.", "Without a U, r²SCAN can turn an insulating sulfide or selenide with moments into a metal, as r²SCAN did GaV₄S₈ in our tests, though most such metals had no gap in HSE06 either.", "r²SCAN can give a metal moments that are too large, or that the real one lacks, and can choose the wrong order."], "caution": "Some of these results are doubtful; see the notes after them.", "values": {"formation_energy_eV_per_atom": -0.98, "energy_above_hull_meV_per_atom": 71, "cohesive_energy_eV_per_atom": 4.15, "band_gap_eV": 0.0, "states_at_fermi_level_per_eV_per_atom": 0.4, "unenhanced_sommerfeld_coefficient_mJ_per_K2_per_mol_of_atoms": 0.94, "density_g_per_cm3": 3.59, "volume_Å3_per_atom": 18.62, "magnetic_order": "ferrimagnetic", "kind_of_order_is_decided_in_this_method": false, "net_moment_μB_per_formula_unit": 6.0, "dimensions_of_bonding": 3, "is_polar": false, "nearest_neighbours_Å": {"Mn–S": 2.39, "Ti–S": 2.43}, "neighbours": {"Mn1": "6 S at 2.52 Å [MnS₆ octahedron]", "Mn2": "6 S (2 at 2.39 and 4 at 2.42 Å) [MnS₆ octahedron, angles 87 to 93°]", "Ti": "6 S at 2.43 Å [TiS₆ octahedron]", "S1": "3 Mn at 2.39 Å", "S2": "3 Mn (2 at 2.42 and 1 at 2.52 Å) and 1 Ti at 2.43 Å"}, "shortest_distances_of_other_pairs_Å": {"Mn–Mn": 3.49, "Mn–Ti": 3.5}, "lowest_mixture_of_other_formulas": [{"formula": "MnS2", "space_group": "P-3m1", "share_of_atoms": 0.462, "formation_energy_eV_per_atom": -0.782, "structure_is_by_analogy": true}, {"formula": "MnS", "space_group": "F-43m", "share_of_atoms": 0.308, "formation_energy_eV_per_atom": -1.12, "structure_is_from": "the Materials Project"}, {"formula": "TiS2", "space_group": "P-3m1", "share_of_atoms": 0.231, "formation_energy_eV_per_atom": -1.498, "structure_is_from": "the Materials Project"}], "energy_above_that_mixture_meV_per_atom": 71}, "structure": {"cell": {"a": 6.988, "c": 17.176}, "sites": [["Mn", "3a", 0, 0, 0], ["Mn", "9e", 0.5, 0, 0], ["Ti", "3b", 0, 0, 0.5], ["S", "6c", 0, 0, 0.2582], ["S", "18h", 0.1601, 0.8399, 0.5858]], "relaxed_in": "r²SCAN", "before_relaxation": {"source": "a calculated one from the Alexandria database", "space_group": "R-3m", "cell": {"a": 6.897, "c": 16.94}, "sites": [["Mn", "3a", 0, 0, 0], ["Mn", "9e", 0.5, 0, 0], ["Ti", "3b", 0, 0, 0.5], ["S", "6c", 0, 0, 0.2591], ["S", "18h", 0.1608, 0.8392, 0.5881]]}}, "notes_on_the_results": {"notes": ["Through its 6 S, Mn1 shares edges with 6 Mn, and corners with 6 Ti. Through its 6 S, Mn2 shares edges with 6 Mn and 2 Ti. Through its 6 S, Ti shares edges with 6 Mn, and corners with 6 Mn.", "The MnS in the mixture lies 45 meV per atom below its usual form, which is in space group Fm-3m (COD 9008675).", "The magnetic order is undecided, since the lowest states are too close to rank with confidence.", "The Mn and Ti ions lie on a symmetry axis and, by a rough count from the net moment, may have their d level partly filled, and only parallel spins, which gained nothing by it, were started from a Jahn–Teller distortion that alternates from ion to ion. So r²SCAN could have missed a gap that needs such a distortion, or an order of the orbitals or charges."]}, "run_times": {"relaxation_and_ground_state": ["The learned potential PET-OMat, first guess at the structure, which DFT may not use (13 atoms): 12 s on 4 vCPUs (AMD EPYC).", "r²SCAN single point, 8 runs (13 atoms, spin-polarised): from 12 s (50 k-points) to 30 s (48 k-points) on 4 vCPUs (AMD EPYC), summing to 2.1 min.", "r²SCAN single point, 17 runs (spin-polarised): from 7 s (13 atoms, 5×5×5 k-mesh, light settings) to 29 s (52 atoms, 49 k-points, light settings) on 16 vCPUs (AMD EPYC), summing to 4.0 min.", "r²SCAN relaxation, 6 runs (spin-polarised): from 13 s (13 atoms, 196 k-points, 5 steps) to 87 s (13 atoms, 210 k-points, 9 steps) on 16 vCPUs (AMD EPYC), summing to 4.3 min.", "r²SCAN single point with band energies, 2 runs (13 atoms, 7×7×7 k-mesh, spin-polarised): 12 s (bands at 9 k-points) and 23 s (bands at 111 k-points) on 16 vCPUs (AMD EPYC).", "Together these used 2.5 vCPU-hours."]}}